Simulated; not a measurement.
{"formula": "CoAlO3", "space_group": "R-3", "property": "lattice thermal conductivity", "of": {"temperature_K": 300}, "method": {"name": "the phonons' Boltzmann equation with three-phonon, four-phonon and isotope scattering, and wave-like tunnelling between branches, on forces from r²SCAN+U", "program": "The DFT code, phono3py 4.13 and FourPhonon 1.3, with our own scripts for the force constants", "known_error": "In our test of r²SCAN near 300 K on 44 crystals that are bonded in three dimensions, it lay typically 13% above single crystals' measured values and 50% above polycrystals', and one in ten was off by a factor of 2."}, "notes": ["The conductivity is a mean over directions, for the perfect lattice as it is at 0 K, whether or not that survives to this temperature.", "The force constants were fitted to the forces in 142 randomly displaced supercells, with Born charges found by perturbation theory with r²SCAN+U.", "The strongest bonds set the cubic forces' share, which says little of a loosely held atom.", "The carriers' medians are weighted by the heat that each mode carries, and that of the free path needn't be the product of the other two. These medians follow whichever modes still carry the heat, so more scattering can raise them.", "Branches are counted from the lowest at each wavevector.", "The phonons' mesh has 1,089 wavevectors, and a listed mode's share of the heat is that of all its equivalent wavevectors together. The modes nearest Γ also stand for the longer waves that the mesh misses, so their shares, and those of the lowest frequencies, depend on the mesh.", "Tunnelling between branches is in the conductivity, and is left out of the shares of the heat and of the medians.", "The grains' walls are taken to scatter every phonon. The values by axis within one grain include tunnelling.", "The crystal is taken as perfectly ordered, and any mixing of its elements on one kind of site, as in a solid solution, would usually lower the conductivity, and greatly if their masses differ widely.", "Wavevectors q are in the reciprocal axes of the conventional cell.", "The remaining notes are on the crystal's structure and ground state.", "In a compound of low-spin Fe, Co or Ni without moments, the gap in r²SCAN+U can be too wide as well as too narrow."], "values": {"conductivity_W_per_m_K": 43, "conductivity_by_axis_W_per_m_K": {"a": 44, "b": 44, "c": 42}, "isotopically_pure_conductivity_W_per_m_K": 44, "conductivity_in_100_nm_grains_W_per_m_K": 22, "conductivity_by_axis_within_one_100_nm_grain_W_per_m_K": {"a": 23, "b": 23, "c": 20}, "frequency_below_which_heat_is_carried_in_100_nm_grains_cm-1": {"50%": 191, "90%": 372}, "percent_of_heat_by_the_lowest_three_branches_in_100_nm_grains": 74, "lattice_thermal_diffusivity_mm2_per_s": 14, "isochoric_heat_capacity_MJ_per_m3_K": 3.13, "heat_carriers": {"median_free_path_nm": 85, "median_speed_km_per_s": 5.2, "median_lifetime_ps": 14, "percent_of_heat_capacity_that_carries_half_the_heat": 1.4}, "frequency_below_which_heat_is_carried_cm-1": {"50%": 138, "90%": 308}, "percent_of_heat_by_frequency_cm-1": {"0 to 50": 7, "50 to 100": 28, "100 to 150": 21, "150 to 200": 18, "200 to 250": 12, "250 to 300": 5, "300 to 350": 4, "350 to 400": 3, "over 400": 4}, "percent_of_heat_by_branch": {"1": 27, "2": 29, "3": 30, "4": 3, "5": 2, "6": 2, "7 to 30": 9}, "modes_that_carry_the_most_heat": [{"branch": 3, "at": "q = (1/11, 0, 0)", "equivalent_wavevectors": 6, "frequency_cm-1": 70, "speed_km_per_s": 9.5, "lifetime_ps": 80, "percent_of_heat": 7.1}, {"branch": 3, "at": "q = (0, 0, 1/3)", "equivalent_wavevectors": 2, "frequency_cm-1": 79, "speed_km_per_s": 9.1, "lifetime_ps": 99, "percent_of_heat": 3.7}, {"branch": 2, "at": "q = (1/11, 0, 0)", "equivalent_wavevectors": 6, "frequency_cm-1": 45, "speed_km_per_s": 6.1, "lifetime_ps": 93, "percent_of_heat": 3.5}, {"branch": 2, "at": "q = (0, 1/11, 1/3)", "equivalent_wavevectors": 6, "frequency_cm-1": 64, "speed_km_per_s": 5.9, "lifetime_ps": 71, "percent_of_heat": 2.5}, {"branch": 1, "at": "q = (0, 1/11, 1/3)", "equivalent_wavevectors": 6, "frequency_cm-1": 59, "speed_km_per_s": 5.2, "lifetime_ps": 70, "percent_of_heat": 1.9}, {"branch": 1, "at": "q = (1/11, 0, 0)", "equivalent_wavevectors": 6, "frequency_cm-1": 38, "speed_km_per_s": 5.1, "lifetime_ps": 69, "percent_of_heat": 1.8}, {"branch": 3, "at": "q = (1/11, 0, 1/3)", "equivalent_wavevectors": 6, "frequency_cm-1": 107, "speed_km_per_s": 9.2, "lifetime_ps": 21, "percent_of_heat": 1.8}, {"branch": 1, "at": "q = (1/11, 0, 1/3)", "equivalent_wavevectors": 6, "frequency_cm-1": 59, "speed_km_per_s": 5.2, "lifetime_ps": 59, "percent_of_heat": 1.6}], "heat_capacity_weighted_anharmonic_linewidth_percent_of_frequency": 0.47, "cubic_forces_at_classical_thermal_displacements_percent_of_harmonic": 11, "four_phonon_percent_of_heat_carrying_phonons_scattering": 2, "tunnelling_percent_of_conductivity": 1}, "structure": {"cell": {"a": 4.777, "c": 12.961}, "sites": [["Co", "6c", 0, 0, 0.1556], ["Al", "6c", 0, 0, 0.3537], ["O", "18f", 0.0008, 0.3048, 0.251]], "relaxed_in": "r²SCAN+U (U = 2.3 eV on Co)", "starting_structure": "a calculated one from the Materials Project"}, "ground_state": {"method": "r²SCAN+U", "program": "dft", "energy_above_hull_meV_per_atom": 48, "magnetic_order": "none"}, "notes_on_the_results": {"notes": ["The conductivity would be 2% higher without four-phonon scattering, and unchanged in the relaxation-time approximation.", "Our own correction for the longest sound waves, which phono3py's mesh samples poorly, gives 12% of the conductivity.", "By the fitted force constants, the lowest optical mode at Γ is 312 cm⁻¹, moving the atoms mostly along c, with 60% of its kinetic energy on Co and 35% on Al; and the lowest mode of the waves that double the cell, at q = (0, 0, 3/2), is 181 cm⁻¹, moving the atoms mostly perpendicular to c, with 69% of its kinetic energy on Co and 27% on O. A mode can be low because its atoms are heavy, so these shares needn't show which atom is held most loosely.", "A separate calculation of its harmonic spectrum, by frozen waves, found no imaginary mode at its own wavevectors."]}, "run_times": {"this_property": ["Drawing of randomly displaced supercells: 2 s on 4 vCPUs (AMD EPYC).", "r²SCAN+U single point, 144 runs: from 5 s (30 atoms, 9 k-points) to 28 s (50 atoms, 12 k-points) on 4 vCPUs, summing to 34 min.", "r²SCAN+U single point, 2 runs (50 atoms, 16 k-points): 8 to 9 s each on 16 vCPUs (AMD EPYC).", "r²SCAN+U DFPT permittivity and Born charges with their ground state (10 atoms, 100 k-points, further k-points of its own for the field's response): 9 s on 16 vCPUs (AMD EPYC).", "phono3py and FourPhonon, phonon Boltzmann transport with three-phonon scattering and randomly sampled four-phonon processes, after a fit of force constants to given forces (10 atoms, 1,089 three-phonon q-points): 3.4 min on 16 vCPUs (Intel Xeon).", "Together these used 3.3 vCPU-hours."]}}